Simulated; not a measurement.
{"formula": "Ru2HfSn", "space_group": "Fm-3m", "property": "relaxed structure and ground state", "method": {"name": "LDA", "program": "dft", "in_general": "The crystal is relaxed with density functional theory in a plane-wave PAW code, using LDA, the local density approximation, with spin. DFT starts from a learned potential's guess (PET-MAD or PET-OMat) where that lies near the starting structure, and from the starting structure too where the guess goes far. A few collinear magnetic orders are tried wherever a moment survives, and the relaxation keeps the starting symmetry unless such an order lowers it. All this is at 0 K, for perfectly ordered crystals, without zero-point energy, spin–orbit coupling, a Hubbard U or long-range dispersion forces.", "caveats": ["Its PAW files were made for PBE, and in tests two programs' LDA formation energies typically differed by 0.01 eV per atom, and by 0.02 in oxides."]}, "structure": {"cell": {"a": 6.324}, "sites": [["Ru", "8c", 0.25, 0.25, 0.25], ["Hf", "4a", 0, 0, 0], ["Sn", "4b", 0.5, 0.5, 0.5]], "relaxed_in": "LDA", "starting_structure": "a calculated one from the Materials Project", "before_relaxation": {"space_group": "Fm-3m", "cell": {"a": 6.402}, "sites": [["Ru", "8c", 0.25, 0.25, 0.25], ["Hf", "4a", 0, 0, 0], ["Sn", "4b", 0.5, 0.5, 0.5]]}}, "values": {"volume_Å3_per_atom": 15.8, "density_g_per_cm3": 13.12, "formation_energy_eV_per_atom": -0.619, "band_gap_eV": 0.0, "magnetic_order": "none"}, "notes_on_the_results": {"notes": ["Relaxed Ru₂HfSn: space group Fm-3m, 4 atoms in the primitive cell, 15.80 Å³ per atom, 13.12 g/cm³", "Neighbours: Ru has 4 Hf at 2.74 Å, 4 Sn at 2.74 Å and 6 Ru at 3.16 Å. Hf has 8 Ru at 2.74 Å and 6 Sn at 3.16 Å. Sn has 8 Ru at 2.74 Å and 6 Hf at 3.16 Å.", "Formation energy: −0.619 eV per atom, from hcp Ru (space group P6_3/mmc), hcp Hf (space group P6_3/mmc) and white Sn (space group I4_1/amd; LDA puts this form 18 meV per atom lower than grey Sn).", "Magnetism: no moments. No lower state came from starting with parallel spins.", "Band gap (LDA): none, as the valence and conduction bands overlap, by at least 0.27 eV. The density of states at the Fermi level, averaged over about 0.1 eV, is 0.06 per eV per atom."]}, "run_times": {"this_calculation": ["The learned potential PET-MAD, first guess at the structure, which DFT may not use (4 atoms): 13 s on 4 vCPUs (AMD EPYC).", "LDA single point, 4 runs (4 atoms): from 4 s (5×5×5 k-mesh, spin-polarised) to 5 s (8×8×8 k-mesh, light settings) on 4 vCPUs, summing to 17 s.", "LDA relaxation, 2 runs (4 atoms): 6 s (15×15×15 k-mesh, 3 steps) and 9 s (9×9×9 k-mesh, 5 steps) on 4 vCPUs.", "LDA single point with band energies, 3 runs (4 atoms, 9×9×9 k-mesh): from 4 s (bands at 11 k-points) to 12 s (bands at 376 k-points) on 4 vCPUs, summing to 21 s.", "Together these used 4.4 vCPU-minutes."]}}